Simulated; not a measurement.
{"series": "the Al vacancy in a stack of Al₀.₅Ga₀.₅N on GaN(0001), by its depth at interface 2, the N face, (000-1), of GaN against Al₀.₅Ga₀.₅N", "what_changes": "its depth, and with it the local bonds and strain, and the potential of any built-in field, which in a glass is an accident of this small cell", "about": "These values are gathered from the members' own records, and the series may have further members that aren't given here. A pair of members is compared in the methods that have both. The methods disagree on it if two put it in opposite orders, each by more than any stated margin, and it's otherwise too close to tell if one is within that margin. Signs are counted likewise. A percentage is null where the mean size is within the margin. Agreement between methods doesn't show that they're right.", "quantities": [{"quantity": "the level +4/+3, in eV over the valence edge of GaN", "methods_and_checks": ["Plane-wave PAW DFT, with waves that fade out about a cutoff of 510 eV and end at 561, the one k-point (¼, ¼, ¼) and 0.01 eV of Gaussian smearing. The meta-GGA r²SCAN and the screened hybrid HSE06 each relaxed all the atoms, at a fixed lattice. Each cell is a periodic stack of 200 to 350 atoms or so, and a charge's images are corrected for in a model of layered dielectrics. Each charge has the lowest form that a search found near that site with the charge kept at the defect. Where a level lies outside the stack's gap, one of its charges is only metastable, and may lie several eV over a form that gives its carrier to the bands. A layer's band edges are calculated apart, in the same functional on a k-mesh, and lined up by the potential at its inner atoms. They are the bulk material's, and lack a thin layer's confinement, though a monolayer's are those of the lone sheet. A crystal's have r²SCAN's shift from spin–orbit coupling, which nothing else has, and a glass's lie in the tails of its bands. Against 10 measured levels of dangling bonds at Si and SiC under SiO₂, HSE06 was 0.58 eV off on average (28% of the gap). That failed our check, as it did no better between like cases than predicting no change. On Si its +1/0 levels were on average 0.31 eV too low (28%), and its 0/−1 levels 0.13 eV too high (12%). On SiC those of a C adatom over a second-layer C, which may not be the measured centre, were 2.01 eV too high (62%). Against 46 measured levels of main-group defects in bulk crystals, placed in the middle of such stacks' channels, HSE06 gave a value for 43, and was 0.13 eV off on average (7% of the gap). That missed our marks, but beat predicting no change between like cases. Against 24 measured levels of transition metals placed likewise, HSE06 was 0.18 eV off on average (13% of the gap). That passed our check. Against 7 measured valence offsets of heterojunctions, HSE06 was 0.12 eV off on average (23% of their size). That missed our marks, but beat predicting no change between like cases. HSE06's isotropic hyperfine couplings were a median of 22% from 9 measured ones. That missed our marks, but beat predicting no change between like cases."], "members": [{"member": "6.0 Å into the Al₀.₅Ga₀.₅N from interface 2, the N face, (000-1), of GaN against Al₀.₅Ga₀.₅N (at Al243, which was bonded to four N)", "note": "In HSE06's charge +4, +3 and +2 a neighbouring N has moved into the vacant site and left its own, which makes another defect. So a level between such a charge and another joins two different defects. In HSE06 these atoms have left their sites in the clean stack, by up to 3.0 Å: in charge +2, N231. The energies and levels of such a charge include that rearrangement. A cell of twice the area moves HSE06's energy of charge +4 by +0.19 eV and +3 by +0.19 eV, so the values aren't converged to better than that.", "HSE06": -0.15, "HISS": 0.27, "TASK": -0.72, "r²SCAN": -0.65}, {"member": "3.5 Å into the Al₀.₅Ga₀.₅N from interface 2, the N face, (000-1), of GaN against Al₀.₅Ga₀.₅N (at Al279, which was bonded to four N)", "note": "In HSE06's charge +4, +3 and +2 a neighbouring N has moved into the vacant site and left its own, which makes another defect. So a level between such a charge and another joins two different defects. A cell of twice the area moves HSE06's energy of charge +4 by +0.16 eV and +3 by +0.17 eV, so the values aren't converged to better than that.", "HSE06": -0.11, "HISS": 0.31, "TASK": -0.67, "r²SCAN": -0.61}, {"member": "1.0 Å into the Al₀.₅Ga₀.₅N from interface 2, the N face, (000-1), of GaN against Al₀.₅Ga₀.₅N (at Al307, which was bonded to four N)", "note": "In HSE06's charge +4, +3 and +2 a neighbouring N has moved into the vacant site and left its own, which makes another defect. So a level between such a charge and another joins two different defects. A cell of twice the area moves HSE06's energy of charge +4 by +0.17 eV and +3 by +0.18 eV, so the values aren't converged to better than that.", "HSE06": -0.02, "HISS": 0.39, "TASK": -0.59, "r²SCAN": -0.53}], "agreement": {"margin": 0.05, "HISS against HSE06": {"on_each_member's_sign": {"agree": 0, "disagree": 2, "too_close_to_tell": 1}, "on_each_pair's_order": {"agree": 2, "disagree": 0, "too_close_to_tell": 1}, "mean_difference": 0.417, "mean_absolute_difference_as_percent_of_the_mean_size": 446.4, "mean_absolute_difference_in_changes_between_members_as_percent_of_their_mean_size": 7.7}, "TASK against HSE06": {"on_each_member's_sign": {"agree": 2, "disagree": 0, "too_close_to_tell": 1}, "on_each_pair's_order": {"agree": 2, "disagree": 0, "too_close_to_tell": 1}, "mean_difference": -0.567, "mean_absolute_difference_as_percent_of_the_mean_size": 607.1, "mean_absolute_difference_in_changes_between_members_as_percent_of_their_mean_size": 7.7}, "r²SCAN against HSE06": {"on_each_member's_sign": {"agree": 2, "disagree": 0, "too_close_to_tell": 1}, "on_each_pair's_order": {"agree": 2, "disagree": 0, "too_close_to_tell": 1}, "mean_difference": -0.503, "mean_absolute_difference_as_percent_of_the_mean_size": 539.3, "mean_absolute_difference_in_changes_between_members_as_percent_of_their_mean_size": 7.7}}}, {"quantity": "the level +3/+2, in eV over the valence edge of GaN", "methods_and_checks": ["Plane-wave PAW DFT, with waves that fade out about a cutoff of 510 eV and end at 561, the one k-point (¼, ¼, ¼) and 0.01 eV of Gaussian smearing. The meta-GGA r²SCAN and the screened hybrid HSE06 each relaxed all the atoms, at a fixed lattice. Each cell is a periodic stack of 200 to 350 atoms or so, and a charge's images are corrected for in a model of layered dielectrics. Each charge has the lowest form that a search found near that site with the charge kept at the defect. Where a level lies outside the stack's gap, one of its charges is only metastable, and may lie several eV over a form that gives its carrier to the bands. A layer's band edges are calculated apart, in the same functional on a k-mesh, and lined up by the potential at its inner atoms. They are the bulk material's, and lack a thin layer's confinement, though a monolayer's are those of the lone sheet. A crystal's have r²SCAN's shift from spin–orbit coupling, which nothing else has, and a glass's lie in the tails of its bands. Against 10 measured levels of dangling bonds at Si and SiC under SiO₂, HSE06 was 0.58 eV off on average (28% of the gap). That failed our check, as it did no better between like cases than predicting no change. On Si its +1/0 levels were on average 0.31 eV too low (28%), and its 0/−1 levels 0.13 eV too high (12%). On SiC those of a C adatom over a second-layer C, which may not be the measured centre, were 2.01 eV too high (62%). Against 46 measured levels of main-group defects in bulk crystals, placed in the middle of such stacks' channels, HSE06 gave a value for 43, and was 0.13 eV off on average (7% of the gap). That missed our marks, but beat predicting no change between like cases. Against 24 measured levels of transition metals placed likewise, HSE06 was 0.18 eV off on average (13% of the gap). That passed our check. Against 7 measured valence offsets of heterojunctions, HSE06 was 0.12 eV off on average (23% of their size). That missed our marks, but beat predicting no change between like cases. HSE06's isotropic hyperfine couplings were a median of 22% from 9 measured ones. That missed our marks, but beat predicting no change between like cases."], "members": [{"member": "6.0 Å into the Al₀.₅Ga₀.₅N from interface 2, the N face, (000-1), of GaN against Al₀.₅Ga₀.₅N (at Al243, which was bonded to four N)", "note": "In HSE06 these two charges are never the lowest together. In HSE06's charge +4, +3 and +2 a neighbouring N has moved into the vacant site and left its own, which makes another defect. So a level between such a charge and another joins two different defects. In HSE06 these atoms have left their sites in the clean stack, by up to 3.0 Å: in charge +2, N231. The energies and levels of such a charge include that rearrangement. A cell of twice the area moves HSE06's energy of charge +4 by +0.19 eV and +3 by +0.19 eV, so the values aren't converged to better than that.", "HSE06": 0.89, "HISS": 1.21, "TASK": 0.35, "r²SCAN": 0.29}, {"member": "3.5 Å into the Al₀.₅Ga₀.₅N from interface 2, the N face, (000-1), of GaN against Al₀.₅Ga₀.₅N (at Al279, which was bonded to four N)", "note": "In HSE06 these two charges are never the lowest together. In HSE06's charge +4, +3 and +2 a neighbouring N has moved into the vacant site and left its own, which makes another defect. So a level between such a charge and another joins two different defects. A cell of twice the area moves HSE06's energy of charge +4 by +0.16 eV and +3 by +0.17 eV, so the values aren't converged to better than that.", "HSE06": 0.92, "HISS": 1.24, "TASK": 0.39, "r²SCAN": 0.32}, {"member": "1.0 Å into the Al₀.₅Ga₀.₅N from interface 2, the N face, (000-1), of GaN against Al₀.₅Ga₀.₅N (at Al307, which was bonded to four N)", "note": "In HSE06 these two charges are never the lowest together. In HSE06's charge +4, +3 and +2 a neighbouring N has moved into the vacant site and left its own, which makes another defect. So a level between such a charge and another joins two different defects. A cell of twice the area moves HSE06's energy of charge +4 by +0.17 eV and +3 by +0.18 eV, so the values aren't converged to better than that.", "HSE06": 0.98, "HISS": 1.29, "TASK": 0.45, "r²SCAN": 0.38}], "agreement": {"margin": 0.05, "HISS against HSE06": {"on_each_member's_sign": {"agree": 3, "disagree": 0}, "on_each_pair's_order": {"agree": 1, "disagree": 0, "too_close_to_tell": 2}, "mean_difference": 0.317, "mean_absolute_difference_as_percent_of_the_mean_size": 34.1, "mean_absolute_difference_in_changes_between_members_as_percent_of_their_mean_size": 11.1}, "TASK against HSE06": {"on_each_member's_sign": {"agree": 3, "disagree": 0}, "on_each_pair's_order": {"agree": 2, "disagree": 0, "too_close_to_tell": 1}, "mean_difference": -0.533, "mean_absolute_difference_as_percent_of_the_mean_size": 57.3, "mean_absolute_difference_in_changes_between_members_as_percent_of_their_mean_size": 11.1}, "r²SCAN against HSE06": {"on_each_member's_sign": {"agree": 3, "disagree": 0}, "on_each_pair's_order": {"agree": 2, "disagree": 0, "too_close_to_tell": 1}, "mean_difference": -0.6, "mean_absolute_difference_as_percent_of_the_mean_size": 64.5, "mean_absolute_difference_in_changes_between_members_as_percent_of_their_mean_size": 0.0}}}, {"quantity": "the level +3/0, in eV over the valence edge of GaN", "methods_and_checks": ["Plane-wave PAW DFT, with waves that fade out about a cutoff of 510 eV and end at 561, the one k-point (¼, ¼, ¼) and 0.01 eV of Gaussian smearing. The meta-GGA r²SCAN and the screened hybrid HSE06 each relaxed all the atoms, at a fixed lattice. Each cell is a periodic stack of 200 to 350 atoms or so, and a charge's images are corrected for in a model of layered dielectrics. Each charge has the lowest form that a search found near that site with the charge kept at the defect. Where a level lies outside the stack's gap, one of its charges is only metastable, and may lie several eV over a form that gives its carrier to the bands. A layer's band edges are calculated apart, in the same functional on a k-mesh, and lined up by the potential at its inner atoms. They are the bulk material's, and lack a thin layer's confinement, though a monolayer's are those of the lone sheet. A crystal's have r²SCAN's shift from spin–orbit coupling, which nothing else has, and a glass's lie in the tails of its bands. Against 10 measured levels of dangling bonds at Si and SiC under SiO₂, HSE06 was 0.58 eV off on average (28% of the gap). That failed our check, as it did no better between like cases than predicting no change. On Si its +1/0 levels were on average 0.31 eV too low (28%), and its 0/−1 levels 0.13 eV too high (12%). On SiC those of a C adatom over a second-layer C, which may not be the measured centre, were 2.01 eV too high (62%). Against 46 measured levels of main-group defects in bulk crystals, placed in the middle of such stacks' channels, HSE06 gave a value for 43, and was 0.13 eV off on average (7% of the gap). That missed our marks, but beat predicting no change between like cases. Against 24 measured levels of transition metals placed likewise, HSE06 was 0.18 eV off on average (13% of the gap). That passed our check. Against 7 measured valence offsets of heterojunctions, HSE06 was 0.12 eV off on average (23% of their size). That missed our marks, but beat predicting no change between like cases. HSE06's isotropic hyperfine couplings were a median of 22% from 9 measured ones. That missed our marks, but beat predicting no change between like cases."], "members": [{"member": "6.0 Å into the Al₀.₅Ga₀.₅N from interface 2, the N face, (000-1), of GaN against Al₀.₅Ga₀.₅N (at Al243, which was bonded to four N)", "note": "In HSE06's charge +4, +3 and +2 a neighbouring N has moved into the vacant site and left its own, which makes another defect. So a level between such a charge and another joins two different defects. In HSE06 these atoms have left their sites in the clean stack, by up to 3.0 Å: in charge +2, N231. The energies and levels of such a charge include that rearrangement. A cell of twice the area moves HSE06's energy of charge +4 by +0.19 eV and +3 by +0.19 eV, so the values aren't converged to better than that.", "HSE06": 0.68, "HISS": 0.92, "TASK": -0.06, "r²SCAN": -0.08}, {"member": "3.5 Å into the Al₀.₅Ga₀.₅N from interface 2, the N face, (000-1), of GaN against Al₀.₅Ga₀.₅N (at Al279, which was bonded to four N)", "note": "In HSE06's charge +4, +3 and +2 a neighbouring N has moved into the vacant site and left its own, which makes another defect. So a level between such a charge and another joins two different defects. A cell of twice the area moves HSE06's energy of charge +4 by +0.16 eV and +3 by +0.17 eV, so the values aren't converged to better than that.", "HSE06": 0.7, "HISS": 0.94, "TASK": -0.04, "r²SCAN": -0.05}, {"member": "1.0 Å into the Al₀.₅Ga₀.₅N from interface 2, the N face, (000-1), of GaN against Al₀.₅Ga₀.₅N (at Al307, which was bonded to four N)", "note": "In HSE06's charge +4, +3 and +2 a neighbouring N has moved into the vacant site and left its own, which makes another defect. So a level between such a charge and another joins two different defects. A cell of twice the area moves HSE06's energy of charge +4 by +0.17 eV and +3 by +0.18 eV, so the values aren't converged to better than that.", "HSE06": 0.76, "HISS": 1.0, "TASK": 0.03, "r²SCAN": 0.01}], "agreement": {"margin": 0.05, "HISS against HSE06": {"on_each_member's_sign": {"agree": 3, "disagree": 0}, "on_each_pair's_order": {"agree": 2, "disagree": 0, "too_close_to_tell": 1}, "mean_difference": 0.24, "mean_absolute_difference_as_percent_of_the_mean_size": 33.6, "mean_absolute_difference_in_changes_between_members_as_percent_of_their_mean_size": 0.0}, "TASK against HSE06": {"on_each_member's_sign": {"agree": 0, "disagree": 1, "too_close_to_tell": 2}, "on_each_pair's_order": {"agree": 2, "disagree": 0, "too_close_to_tell": 1}, "mean_difference": -0.737, "mean_absolute_difference_as_percent_of_the_mean_size": 103.3, "mean_absolute_difference_in_changes_between_members_as_percent_of_their_mean_size": 12.5}, "r²SCAN against HSE06": {"on_each_member's_sign": {"agree": 0, "disagree": 1, "too_close_to_tell": 2}, "on_each_pair's_order": {"agree": 2, "disagree": 0, "too_close_to_tell": 1}, "mean_difference": -0.753, "mean_absolute_difference_as_percent_of_the_mean_size": 105.6, "mean_absolute_difference_in_changes_between_members_as_percent_of_their_mean_size": 12.5}}}, {"quantity": "the level +2/+1, in eV over the valence edge of GaN", "methods_and_checks": ["Plane-wave PAW DFT, with waves that fade out about a cutoff of 510 eV and end at 561, the one k-point (¼, ¼, ¼) and 0.01 eV of Gaussian smearing. The meta-GGA r²SCAN and the screened hybrid HSE06 each relaxed all the atoms, at a fixed lattice. Each cell is a periodic stack of 200 to 350 atoms or so, and a charge's images are corrected for in a model of layered dielectrics. Each charge has the lowest form that a search found near that site with the charge kept at the defect. Where a level lies outside the stack's gap, one of its charges is only metastable, and may lie several eV over a form that gives its carrier to the bands. A layer's band edges are calculated apart, in the same functional on a k-mesh, and lined up by the potential at its inner atoms. They are the bulk material's, and lack a thin layer's confinement, though a monolayer's are those of the lone sheet. A crystal's have r²SCAN's shift from spin–orbit coupling, which nothing else has, and a glass's lie in the tails of its bands. Against 10 measured levels of dangling bonds at Si and SiC under SiO₂, HSE06 was 0.58 eV off on average (28% of the gap). That failed our check, as it did no better between like cases than predicting no change. On Si its +1/0 levels were on average 0.31 eV too low (28%), and its 0/−1 levels 0.13 eV too high (12%). On SiC those of a C adatom over a second-layer C, which may not be the measured centre, were 2.01 eV too high (62%). Against 46 measured levels of main-group defects in bulk crystals, placed in the middle of such stacks' channels, HSE06 gave a value for 43, and was 0.13 eV off on average (7% of the gap). That missed our marks, but beat predicting no change between like cases. Against 24 measured levels of transition metals placed likewise, HSE06 was 0.18 eV off on average (13% of the gap). That passed our check. Against 7 measured valence offsets of heterojunctions, HSE06 was 0.12 eV off on average (23% of their size). That missed our marks, but beat predicting no change between like cases. HSE06's isotropic hyperfine couplings were a median of 22% from 9 measured ones. That missed our marks, but beat predicting no change between like cases."], "members": [{"member": "6.0 Å into the Al₀.₅Ga₀.₅N from interface 2, the N face, (000-1), of GaN against Al₀.₅Ga₀.₅N (at Al243, which was bonded to four N)", "note": "In HSE06 these two charges are never the lowest together. In HSE06's charge +4, +3 and +2 a neighbouring N has moved into the vacant site and left its own, which makes another defect. So a level between such a charge and another joins two different defects. In HSE06 these atoms have left their sites in the clean stack, by up to 3.0 Å: in charge +2, N231. The energies and levels of such a charge include that rearrangement. A cell of twice the area moves HSE06's energy of charge +4 by +0.19 eV and +3 by +0.19 eV, so the values aren't converged to better than that.", "HSE06": 0.63, "HISS": 0.35, "TASK": -0.37, "r²SCAN": -0.35}, {"member": "3.5 Å into the Al₀.₅Ga₀.₅N from interface 2, the N face, (000-1), of GaN against Al₀.₅Ga₀.₅N (at Al279, which was bonded to four N)", "note": "In HSE06 these two charges are never the lowest together. In HSE06's charge +4, +3 and +2 a neighbouring N has moved into the vacant site and left its own, which makes another defect. So a level between such a charge and another joins two different defects. A cell of twice the area moves HSE06's energy of charge +4 by +0.16 eV and +3 by +0.17 eV, so the values aren't converged to better than that.", "HSE06": 0.61, "HISS": 0.31, "TASK": -0.37, "r²SCAN": -0.36}, {"member": "1.0 Å into the Al₀.₅Ga₀.₅N from interface 2, the N face, (000-1), of GaN against Al₀.₅Ga₀.₅N (at Al307, which was bonded to four N)", "note": "In HSE06 these two charges are never the lowest together. In HSE06's charge +4, +3 and +2 a neighbouring N has moved into the vacant site and left its own, which makes another defect. So a level between such a charge and another joins two different defects. A cell of twice the area moves HSE06's energy of charge +4 by +0.17 eV and +3 by +0.18 eV, so the values aren't converged to better than that.", "HSE06": 0.67, "HISS": 0.36, "TASK": -0.31, "r²SCAN": -0.29}], "agreement": {"margin": 0.05, "HISS against HSE06": {"on_each_member's_sign": {"agree": 3, "disagree": 0}, "on_each_pair's_order": {"agree": 0, "disagree": 0, "too_close_to_tell": 3}, "mean_difference": -0.297, "mean_absolute_difference_as_percent_of_the_mean_size": 46.6, "mean_absolute_difference_in_changes_between_members_as_percent_of_their_mean_size": null}, "TASK against HSE06": {"on_each_member's_sign": {"agree": 0, "disagree": 3}, "on_each_pair's_order": {"agree": 1, "disagree": 0, "too_close_to_tell": 2}, "mean_difference": -0.987, "mean_absolute_difference_as_percent_of_the_mean_size": 155.0, "mean_absolute_difference_in_changes_between_members_as_percent_of_their_mean_size": null}, "r²SCAN against HSE06": {"on_each_member's_sign": {"agree": 0, "disagree": 3}, "on_each_pair's_order": {"agree": 1, "disagree": 0, "too_close_to_tell": 2}, "mean_difference": -0.97, "mean_absolute_difference_as_percent_of_the_mean_size": 152.4, "mean_absolute_difference_in_changes_between_members_as_percent_of_their_mean_size": null}}}, {"quantity": "the level +1/0, in eV over the valence edge of GaN", "methods_and_checks": ["Plane-wave PAW DFT, with waves that fade out about a cutoff of 510 eV and end at 561, the one k-point (¼, ¼, ¼) and 0.01 eV of Gaussian smearing. The meta-GGA r²SCAN and the screened hybrid HSE06 each relaxed all the atoms, at a fixed lattice. Each cell is a periodic stack of 200 to 350 atoms or so, and a charge's images are corrected for in a model of layered dielectrics. Each charge has the lowest form that a search found near that site with the charge kept at the defect. Where a level lies outside the stack's gap, one of its charges is only metastable, and may lie several eV over a form that gives its carrier to the bands. A layer's band edges are calculated apart, in the same functional on a k-mesh, and lined up by the potential at its inner atoms. They are the bulk material's, and lack a thin layer's confinement, though a monolayer's are those of the lone sheet. A crystal's have r²SCAN's shift from spin–orbit coupling, which nothing else has, and a glass's lie in the tails of its bands. Against 10 measured levels of dangling bonds at Si and SiC under SiO₂, HSE06 was 0.58 eV off on average (28% of the gap). That failed our check, as it did no better between like cases than predicting no change. On Si its +1/0 levels were on average 0.31 eV too low (28%), and its 0/−1 levels 0.13 eV too high (12%). On SiC those of a C adatom over a second-layer C, which may not be the measured centre, were 2.01 eV too high (62%). Against 46 measured levels of main-group defects in bulk crystals, placed in the middle of such stacks' channels, HSE06 gave a value for 43, and was 0.13 eV off on average (7% of the gap). That missed our marks, but beat predicting no change between like cases. Against 24 measured levels of transition metals placed likewise, HSE06 was 0.18 eV off on average (13% of the gap). That passed our check. Against 7 measured valence offsets of heterojunctions, HSE06 was 0.12 eV off on average (23% of their size). That missed our marks, but beat predicting no change between like cases. HSE06's isotropic hyperfine couplings were a median of 22% from 9 measured ones. That missed our marks, but beat predicting no change between like cases."], "members": [{"member": "6.0 Å into the Al₀.₅Ga₀.₅N from interface 2, the N face, (000-1), of GaN against Al₀.₅Ga₀.₅N (at Al243, which was bonded to four N)", "note": "In HSE06 these two charges are never the lowest together. In HSE06's charge +4, +3 and +2 a neighbouring N has moved into the vacant site and left its own, which makes another defect. So a level between such a charge and another joins two different defects. In HSE06 these atoms have left their sites in the clean stack, by up to 3.0 Å: in charge +2, N231. The energies and levels of such a charge include that rearrangement. A cell of twice the area moves HSE06's energy of charge +4 by +0.19 eV and +3 by +0.19 eV, so the values aren't converged to better than that.", "HSE06": 0.51, "HISS": 1.22, "TASK": -0.18, "r²SCAN": -0.16}, {"member": "3.5 Å into the Al₀.₅Ga₀.₅N from interface 2, the N face, (000-1), of GaN against Al₀.₅Ga₀.₅N (at Al279, which was bonded to four N)", "note": "In HSE06 these two charges are never the lowest together. In HSE06's charge +4, +3 and +2 a neighbouring N has moved into the vacant site and left its own, which makes another defect. So a level between such a charge and another joins two different defects. A cell of twice the area moves HSE06's energy of charge +4 by +0.16 eV and +3 by +0.17 eV, so the values aren't converged to better than that.", "HSE06": 0.56, "HISS": 1.27, "TASK": -0.13, "r²SCAN": -0.12}, {"member": "1.0 Å into the Al₀.₅Ga₀.₅N from interface 2, the N face, (000-1), of GaN against Al₀.₅Ga₀.₅N (at Al307, which was bonded to four N)", "note": "In HSE06 these two charges are never the lowest together. In HSE06's charge +4, +3 and +2 a neighbouring N has moved into the vacant site and left its own, which makes another defect. So a level between such a charge and another joins two different defects. A cell of twice the area moves HSE06's energy of charge +4 by +0.17 eV and +3 by +0.18 eV, so the values aren't converged to better than that.", "HSE06": 0.63, "HISS": 1.35, "TASK": -0.05, "r²SCAN": -0.05}], "agreement": {"margin": 0.05, "HISS against HSE06": {"on_each_member's_sign": {"agree": 3, "disagree": 0}, "on_each_pair's_order": {"agree": 2, "disagree": 0, "too_close_to_tell": 1}, "mean_difference": 0.713, "mean_absolute_difference_as_percent_of_the_mean_size": 125.9, "mean_absolute_difference_in_changes_between_members_as_percent_of_their_mean_size": 8.3}, "TASK against HSE06": {"on_each_member's_sign": {"agree": 0, "disagree": 2, "too_close_to_tell": 1}, "on_each_pair's_order": {"agree": 2, "disagree": 0, "too_close_to_tell": 1}, "mean_difference": -0.687, "mean_absolute_difference_as_percent_of_the_mean_size": 121.2, "mean_absolute_difference_in_changes_between_members_as_percent_of_their_mean_size": 8.3}, "r²SCAN against HSE06": {"on_each_member's_sign": {"agree": 0, "disagree": 2, "too_close_to_tell": 1}, "on_each_pair's_order": {"agree": 2, "disagree": 0, "too_close_to_tell": 1}, "mean_difference": -0.677, "mean_absolute_difference_as_percent_of_the_mean_size": 119.4, "mean_absolute_difference_in_changes_between_members_as_percent_of_their_mean_size": 8.3}}}, {"quantity": "the level 0/−1, in eV over the valence edge of GaN", "methods_and_checks": ["Plane-wave PAW DFT, with waves that fade out about a cutoff of 510 eV and end at 561, the one k-point (¼, ¼, ¼) and 0.01 eV of Gaussian smearing. The meta-GGA r²SCAN and the screened hybrid HSE06 each relaxed all the atoms, at a fixed lattice. Each cell is a periodic stack of 200 to 350 atoms or so, and a charge's images are corrected for in a model of layered dielectrics. Each charge has the lowest form that a search found near that site with the charge kept at the defect. Where a level lies outside the stack's gap, one of its charges is only metastable, and may lie several eV over a form that gives its carrier to the bands. A layer's band edges are calculated apart, in the same functional on a k-mesh, and lined up by the potential at its inner atoms. They are the bulk material's, and lack a thin layer's confinement, though a monolayer's are those of the lone sheet. A crystal's have r²SCAN's shift from spin–orbit coupling, which nothing else has, and a glass's lie in the tails of its bands. Against 10 measured levels of dangling bonds at Si and SiC under SiO₂, HSE06 was 0.58 eV off on average (28% of the gap). That failed our check, as it did no better between like cases than predicting no change. On Si its +1/0 levels were on average 0.31 eV too low (28%), and its 0/−1 levels 0.13 eV too high (12%). On SiC those of a C adatom over a second-layer C, which may not be the measured centre, were 2.01 eV too high (62%). Against 46 measured levels of main-group defects in bulk crystals, placed in the middle of such stacks' channels, HSE06 gave a value for 43, and was 0.13 eV off on average (7% of the gap). That missed our marks, but beat predicting no change between like cases. Against 24 measured levels of transition metals placed likewise, HSE06 was 0.18 eV off on average (13% of the gap). That passed our check. Against 7 measured valence offsets of heterojunctions, HSE06 was 0.12 eV off on average (23% of their size). That missed our marks, but beat predicting no change between like cases. HSE06's isotropic hyperfine couplings were a median of 22% from 9 measured ones. That missed our marks, but beat predicting no change between like cases."], "members": [{"member": "6.0 Å into the Al₀.₅Ga₀.₅N from interface 2, the N face, (000-1), of GaN against Al₀.₅Ga₀.₅N (at Al243, which was bonded to four N)", "note": "In HSE06's charge +4, +3 and +2 a neighbouring N has moved into the vacant site and left its own, which makes another defect. So a level between such a charge and another joins two different defects. In HSE06 these atoms have left their sites in the clean stack, by up to 3.0 Å: in charge +2, N231. The energies and levels of such a charge include that rearrangement. A cell of twice the area moves HSE06's energy of charge +4 by +0.19 eV and +3 by +0.19 eV, so the values aren't converged to better than that.", "HSE06": 1.2, "HISS": 1.47, "TASK": 0.66, "r²SCAN": 0.74}, {"member": "3.5 Å into the Al₀.₅Ga₀.₅N from interface 2, the N face, (000-1), of GaN against Al₀.₅Ga₀.₅N (at Al279, which was bonded to four N)", "note": "In HSE06's charge +4, +3 and +2 a neighbouring N has moved into the vacant site and left its own, which makes another defect. So a level between such a charge and another joins two different defects. A cell of twice the area moves HSE06's energy of charge +4 by +0.16 eV and +3 by +0.17 eV, so the values aren't converged to better than that.", "HSE06": 1.25, "HISS": 1.51, "TASK": 0.72, "r²SCAN": 0.79}, {"member": "1.0 Å into the Al₀.₅Ga₀.₅N from interface 2, the N face, (000-1), of GaN against Al₀.₅Ga₀.₅N (at Al307, which was bonded to four N)", "note": "In HSE06's charge +4, +3 and +2 a neighbouring N has moved into the vacant site and left its own, which makes another defect. So a level between such a charge and another joins two different defects. A cell of twice the area moves HSE06's energy of charge +4 by +0.17 eV and +3 by +0.18 eV, so the values aren't converged to better than that.", "HSE06": 1.3, "HISS": 1.54, "TASK": 0.77, "r²SCAN": 0.84}], "agreement": {"margin": 0.05, "HISS against HSE06": {"on_each_member's_sign": {"agree": 3, "disagree": 0}, "on_each_pair's_order": {"agree": 1, "disagree": 0, "too_close_to_tell": 2}, "mean_difference": 0.257, "mean_absolute_difference_as_percent_of_the_mean_size": 20.5, "mean_absolute_difference_in_changes_between_members_as_percent_of_their_mean_size": 30.0}, "TASK against HSE06": {"on_each_member's_sign": {"agree": 3, "disagree": 0}, "on_each_pair's_order": {"agree": 1, "disagree": 0, "too_close_to_tell": 2}, "mean_difference": -0.533, "mean_absolute_difference_as_percent_of_the_mean_size": 42.7, "mean_absolute_difference_in_changes_between_members_as_percent_of_their_mean_size": 10.0}, "r²SCAN against HSE06": {"on_each_member's_sign": {"agree": 3, "disagree": 0}, "on_each_pair's_order": {"agree": 1, "disagree": 0, "too_close_to_tell": 2}, "mean_difference": -0.46, "mean_absolute_difference_as_percent_of_the_mean_size": 36.8, "mean_absolute_difference_in_changes_between_members_as_percent_of_their_mean_size": 0.0}}}, {"quantity": "the level −1/−2, in eV over the valence edge of GaN", "methods_and_checks": ["Plane-wave PAW DFT, with waves that fade out about a cutoff of 510 eV and end at 561, the one k-point (¼, ¼, ¼) and 0.01 eV of Gaussian smearing. The meta-GGA r²SCAN and the screened hybrid HSE06 each relaxed all the atoms, at a fixed lattice. Each cell is a periodic stack of 200 to 350 atoms or so, and a charge's images are corrected for in a model of layered dielectrics. Each charge has the lowest form that a search found near that site with the charge kept at the defect. Where a level lies outside the stack's gap, one of its charges is only metastable, and may lie several eV over a form that gives its carrier to the bands. A layer's band edges are calculated apart, in the same functional on a k-mesh, and lined up by the potential at its inner atoms. They are the bulk material's, and lack a thin layer's confinement, though a monolayer's are those of the lone sheet. A crystal's have r²SCAN's shift from spin–orbit coupling, which nothing else has, and a glass's lie in the tails of its bands. Against 10 measured levels of dangling bonds at Si and SiC under SiO₂, HSE06 was 0.58 eV off on average (28% of the gap). That failed our check, as it did no better between like cases than predicting no change. On Si its +1/0 levels were on average 0.31 eV too low (28%), and its 0/−1 levels 0.13 eV too high (12%). On SiC those of a C adatom over a second-layer C, which may not be the measured centre, were 2.01 eV too high (62%). Against 46 measured levels of main-group defects in bulk crystals, placed in the middle of such stacks' channels, HSE06 gave a value for 43, and was 0.13 eV off on average (7% of the gap). That missed our marks, but beat predicting no change between like cases. Against 24 measured levels of transition metals placed likewise, HSE06 was 0.18 eV off on average (13% of the gap). That passed our check. Against 7 measured valence offsets of heterojunctions, HSE06 was 0.12 eV off on average (23% of their size). That missed our marks, but beat predicting no change between like cases. HSE06's isotropic hyperfine couplings were a median of 22% from 9 measured ones. That missed our marks, but beat predicting no change between like cases."], "members": [{"member": "6.0 Å into the Al₀.₅Ga₀.₅N from interface 2, the N face, (000-1), of GaN against Al₀.₅Ga₀.₅N (at Al243, which was bonded to four N)", "note": "In HSE06's charge +4, +3 and +2 a neighbouring N has moved into the vacant site and left its own, which makes another defect. So a level between such a charge and another joins two different defects. In HSE06 these atoms have left their sites in the clean stack, by up to 3.0 Å: in charge +2, N231. The energies and levels of such a charge include that rearrangement. A cell of twice the area moves HSE06's energy of charge +4 by +0.19 eV and +3 by +0.19 eV, so the values aren't converged to better than that.", "HSE06": 1.63, "HISS": 2.03, "TASK": 1.13, "r²SCAN": 1.19}, {"member": "3.5 Å into the Al₀.₅Ga₀.₅N from interface 2, the N face, (000-1), of GaN against Al₀.₅Ga₀.₅N (at Al279, which was bonded to four N)", "note": "In HSE06's charge +4, +3 and +2 a neighbouring N has moved into the vacant site and left its own, which makes another defect. So a level between such a charge and another joins two different defects. A cell of twice the area moves HSE06's energy of charge +4 by +0.16 eV and +3 by +0.17 eV, so the values aren't converged to better than that.", "HSE06": 1.7, "HISS": 2.15, "TASK": 1.17, "r²SCAN": 1.22}, {"member": "1.0 Å into the Al₀.₅Ga₀.₅N from interface 2, the N face, (000-1), of GaN against Al₀.₅Ga₀.₅N (at Al307, which was bonded to four N)", "note": "In HSE06's charge +4, +3 and +2 a neighbouring N has moved into the vacant site and left its own, which makes another defect. So a level between such a charge and another joins two different defects. A cell of twice the area moves HSE06's energy of charge +4 by +0.17 eV and +3 by +0.18 eV, so the values aren't converged to better than that.", "HSE06": 1.73, "HISS": 2.15, "TASK": 1.23, "r²SCAN": 1.28}], "agreement": {"margin": 0.05, "HISS against HSE06": {"on_each_member's_sign": {"agree": 3, "disagree": 0}, "on_each_pair's_order": {"agree": 2, "disagree": 0, "too_close_to_tell": 1}, "mean_difference": 0.423, "mean_absolute_difference_as_percent_of_the_mean_size": 25.1, "mean_absolute_difference_in_changes_between_members_as_percent_of_their_mean_size": 50.0}, "TASK against HSE06": {"on_each_member's_sign": {"agree": 3, "disagree": 0}, "on_each_pair's_order": {"agree": 1, "disagree": 0, "too_close_to_tell": 2}, "mean_difference": -0.51, "mean_absolute_difference_as_percent_of_the_mean_size": 30.2, "mean_absolute_difference_in_changes_between_members_as_percent_of_their_mean_size": 30.0}, "r²SCAN against HSE06": {"on_each_member's_sign": {"agree": 3, "disagree": 0}, "on_each_pair's_order": {"agree": 1, "disagree": 0, "too_close_to_tell": 2}, "mean_difference": -0.457, "mean_absolute_difference_as_percent_of_the_mean_size": 27.1, "mean_absolute_difference_in_changes_between_members_as_percent_of_their_mean_size": 40.0}}}, {"quantity": "the level −2/−3, in eV over the valence edge of GaN", "methods_and_checks": ["Plane-wave PAW DFT, with waves that fade out about a cutoff of 510 eV and end at 561, the one k-point (¼, ¼, ¼) and 0.01 eV of Gaussian smearing. The meta-GGA r²SCAN and the screened hybrid HSE06 each relaxed all the atoms, at a fixed lattice. Each cell is a periodic stack of 200 to 350 atoms or so, and a charge's images are corrected for in a model of layered dielectrics. Each charge has the lowest form that a search found near that site with the charge kept at the defect. Where a level lies outside the stack's gap, one of its charges is only metastable, and may lie several eV over a form that gives its carrier to the bands. A layer's band edges are calculated apart, in the same functional on a k-mesh, and lined up by the potential at its inner atoms. They are the bulk material's, and lack a thin layer's confinement, though a monolayer's are those of the lone sheet. A crystal's have r²SCAN's shift from spin–orbit coupling, which nothing else has, and a glass's lie in the tails of its bands. Against 10 measured levels of dangling bonds at Si and SiC under SiO₂, HSE06 was 0.58 eV off on average (28% of the gap). That failed our check, as it did no better between like cases than predicting no change. On Si its +1/0 levels were on average 0.31 eV too low (28%), and its 0/−1 levels 0.13 eV too high (12%). On SiC those of a C adatom over a second-layer C, which may not be the measured centre, were 2.01 eV too high (62%). Against 46 measured levels of main-group defects in bulk crystals, placed in the middle of such stacks' channels, HSE06 gave a value for 43, and was 0.13 eV off on average (7% of the gap). That missed our marks, but beat predicting no change between like cases. Against 24 measured levels of transition metals placed likewise, HSE06 was 0.18 eV off on average (13% of the gap). That passed our check. Against 7 measured valence offsets of heterojunctions, HSE06 was 0.12 eV off on average (23% of their size). That missed our marks, but beat predicting no change between like cases. HSE06's isotropic hyperfine couplings were a median of 22% from 9 measured ones. That missed our marks, but beat predicting no change between like cases."], "members": [{"member": "6.0 Å into the Al₀.₅Ga₀.₅N from interface 2, the N face, (000-1), of GaN against Al₀.₅Ga₀.₅N (at Al243, which was bonded to four N)", "note": "In HSE06's charge +4, +3 and +2 a neighbouring N has moved into the vacant site and left its own, which makes another defect. So a level between such a charge and another joins two different defects. In HSE06 these atoms have left their sites in the clean stack, by up to 3.0 Å: in charge +2, N231. The energies and levels of such a charge include that rearrangement. A cell of twice the area moves HSE06's energy of charge +4 by +0.19 eV and +3 by +0.19 eV, so the values aren't converged to better than that.", "HSE06": 1.9, "HISS": 2.37, "TASK": 1.41, "r²SCAN": 1.43}, {"member": "3.5 Å into the Al₀.₅Ga₀.₅N from interface 2, the N face, (000-1), of GaN against Al₀.₅Ga₀.₅N (at Al279, which was bonded to four N)", "note": "In HSE06's charge +4, +3 and +2 a neighbouring N has moved into the vacant site and left its own, which makes another defect. So a level between such a charge and another joins two different defects. A cell of twice the area moves HSE06's energy of charge +4 by +0.16 eV and +3 by +0.17 eV, so the values aren't converged to better than that.", "HSE06": 2.06, "HISS": 2.49, "TASK": 1.58, "r²SCAN": 1.6}, {"member": "1.0 Å into the Al₀.₅Ga₀.₅N from interface 2, the N face, (000-1), of GaN against Al₀.₅Ga₀.₅N (at Al307, which was bonded to four N)", "note": "In HSE06's charge +4, +3 and +2 a neighbouring N has moved into the vacant site and left its own, which makes another defect. So a level between such a charge and another joins two different defects. A cell of twice the area moves HSE06's energy of charge +4 by +0.17 eV and +3 by +0.18 eV, so the values aren't converged to better than that.", "HSE06": 2.09, "HISS": 2.55, "TASK": 1.59, "r²SCAN": 1.61}], "agreement": {"margin": 0.05, "HISS against HSE06": {"on_each_member's_sign": {"agree": 3, "disagree": 0}, "on_each_pair's_order": {"agree": 2, "disagree": 0, "too_close_to_tell": 1}, "mean_difference": 0.453, "mean_absolute_difference_as_percent_of_the_mean_size": 22.5, "mean_absolute_difference_in_changes_between_members_as_percent_of_their_mean_size": 21.1}, "TASK against HSE06": {"on_each_member's_sign": {"agree": 3, "disagree": 0}, "on_each_pair's_order": {"agree": 2, "disagree": 0, "too_close_to_tell": 1}, "mean_difference": -0.49, "mean_absolute_difference_as_percent_of_the_mean_size": 24.3, "mean_absolute_difference_in_changes_between_members_as_percent_of_their_mean_size": 10.5}, "r²SCAN against HSE06": {"on_each_member's_sign": {"agree": 3, "disagree": 0}, "on_each_pair's_order": {"agree": 2, "disagree": 0, "too_close_to_tell": 1}, "mean_difference": -0.47, "mean_absolute_difference_as_percent_of_the_mean_size": 23.3, "mean_absolute_difference_in_changes_between_members_as_percent_of_their_mean_size": 10.5}}}, {"quantity": "the formation energy of charge +4, in eV, with atoms exchanged with their elements and the Fermi level at the valence edge of GaN", "methods_and_checks": ["Plane-wave PAW DFT, with waves that fade out about a cutoff of 510 eV and end at 561, the one k-point (¼, ¼, ¼) and 0.01 eV of Gaussian smearing. The meta-GGA r²SCAN and the screened hybrid HSE06 each relaxed all the atoms, at a fixed lattice. Each cell is a periodic stack of 200 to 350 atoms or so, and a charge's images are corrected for in a model of layered dielectrics. Each charge has the lowest form that a search found near that site with the charge kept at the defect. Where a level lies outside the stack's gap, one of its charges is only metastable, and may lie several eV over a form that gives its carrier to the bands. A layer's band edges are calculated apart, in the same functional on a k-mesh, and lined up by the potential at its inner atoms. They are the bulk material's, and lack a thin layer's confinement, though a monolayer's are those of the lone sheet. A crystal's have r²SCAN's shift from spin–orbit coupling, which nothing else has, and a glass's lie in the tails of its bands. Against 10 measured levels of dangling bonds at Si and SiC under SiO₂, HSE06 was 0.58 eV off on average (28% of the gap). That failed our check, as it did no better between like cases than predicting no change. On Si its +1/0 levels were on average 0.31 eV too low (28%), and its 0/−1 levels 0.13 eV too high (12%). On SiC those of a C adatom over a second-layer C, which may not be the measured centre, were 2.01 eV too high (62%). Against 46 measured levels of main-group defects in bulk crystals, placed in the middle of such stacks' channels, HSE06 gave a value for 43, and was 0.13 eV off on average (7% of the gap). That missed our marks, but beat predicting no change between like cases. Against 24 measured levels of transition metals placed likewise, HSE06 was 0.18 eV off on average (13% of the gap). That passed our check. Against 7 measured valence offsets of heterojunctions, HSE06 was 0.12 eV off on average (23% of their size). That missed our marks, but beat predicting no change between like cases. HSE06's isotropic hyperfine couplings were a median of 22% from 9 measured ones. That missed our marks, but beat predicting no change between like cases."], "members": [{"member": "6.0 Å into the Al₀.₅Ga₀.₅N from interface 2, the N face, (000-1), of GaN against Al₀.₅Ga₀.₅N (at Al243, which was bonded to four N)", "note": "In HSE06's charge +4, +3 and +2 a neighbouring N has moved into the vacant site and left its own, which makes another defect. So a level between such a charge and another joins two different defects. In HSE06 these atoms have left their sites in the clean stack, by up to 3.0 Å: in charge +2, N231. The energies and levels of such a charge include that rearrangement. A cell of twice the area moves HSE06's energy of charge +4 by +0.19 eV and +3 by +0.19 eV, so the values aren't converged to better than that.", "HSE06": 7.8, "HISS": 7.0, "r²SCAN": 10.22}, {"member": "3.5 Å into the Al₀.₅Ga₀.₅N from interface 2, the N face, (000-1), of GaN against Al₀.₅Ga₀.₅N (at Al279, which was bonded to four N)", "note": "In HSE06's charge +4, +3 and +2 a neighbouring N has moved into the vacant site and left its own, which makes another defect. So a level between such a charge and another joins two different defects. A cell of twice the area moves HSE06's energy of charge +4 by +0.16 eV and +3 by +0.17 eV, so the values aren't converged to better than that.", "HSE06": 7.7, "HISS": 6.91, "r²SCAN": 10.12}, {"member": "1.0 Å into the Al₀.₅Ga₀.₅N from interface 2, the N face, (000-1), of GaN against Al₀.₅Ga₀.₅N (at Al307, which was bonded to four N)", "note": "In HSE06's charge +4, +3 and +2 a neighbouring N has moved into the vacant site and left its own, which makes another defect. So a level between such a charge and another joins two different defects. A cell of twice the area moves HSE06's energy of charge +4 by +0.17 eV and +3 by +0.18 eV, so the values aren't converged to better than that.", "HSE06": 7.45, "HISS": 6.67, "r²SCAN": 9.87}], "agreement": {"margin": 0.05, "all methods": {"on_each_member's_sign": {"agree": 3, "disagree": 0}, "on_each_pair's_order": {"agree": 3, "disagree": 0}}, "HISS against HSE06": {"on_each_member's_sign": {"agree": 3, "disagree": 0}, "on_each_pair's_order": {"agree": 3, "disagree": 0}, "mean_difference": -0.79, "mean_absolute_difference_as_percent_of_the_mean_size": 10.3, "mean_absolute_difference_in_changes_between_members_as_percent_of_their_mean_size": 5.7}, "r²SCAN against HSE06": {"on_each_member's_sign": {"agree": 3, "disagree": 0}, "on_each_pair's_order": {"agree": 3, "disagree": 0}, "mean_difference": 2.42, "mean_absolute_difference_as_percent_of_the_mean_size": 31.6, "mean_absolute_difference_in_changes_between_members_as_percent_of_their_mean_size": 0.0}}}, {"quantity": "the formation energy of charge +3, in eV, with atoms exchanged with their elements and the Fermi level at the valence edge of GaN", "methods_and_checks": ["Plane-wave PAW DFT, with waves that fade out about a cutoff of 510 eV and end at 561, the one k-point (¼, ¼, ¼) and 0.01 eV of Gaussian smearing. The meta-GGA r²SCAN and the screened hybrid HSE06 each relaxed all the atoms, at a fixed lattice. Each cell is a periodic stack of 200 to 350 atoms or so, and a charge's images are corrected for in a model of layered dielectrics. Each charge has the lowest form that a search found near that site with the charge kept at the defect. Where a level lies outside the stack's gap, one of its charges is only metastable, and may lie several eV over a form that gives its carrier to the bands. A layer's band edges are calculated apart, in the same functional on a k-mesh, and lined up by the potential at its inner atoms. They are the bulk material's, and lack a thin layer's confinement, though a monolayer's are those of the lone sheet. A crystal's have r²SCAN's shift from spin–orbit coupling, which nothing else has, and a glass's lie in the tails of its bands. Against 10 measured levels of dangling bonds at Si and SiC under SiO₂, HSE06 was 0.58 eV off on average (28% of the gap). That failed our check, as it did no better between like cases than predicting no change. On Si its +1/0 levels were on average 0.31 eV too low (28%), and its 0/−1 levels 0.13 eV too high (12%). On SiC those of a C adatom over a second-layer C, which may not be the measured centre, were 2.01 eV too high (62%). Against 46 measured levels of main-group defects in bulk crystals, placed in the middle of such stacks' channels, HSE06 gave a value for 43, and was 0.13 eV off on average (7% of the gap). That missed our marks, but beat predicting no change between like cases. Against 24 measured levels of transition metals placed likewise, HSE06 was 0.18 eV off on average (13% of the gap). That passed our check. Against 7 measured valence offsets of heterojunctions, HSE06 was 0.12 eV off on average (23% of their size). That missed our marks, but beat predicting no change between like cases. HSE06's isotropic hyperfine couplings were a median of 22% from 9 measured ones. That missed our marks, but beat predicting no change between like cases."], "members": [{"member": "6.0 Å into the Al₀.₅Ga₀.₅N from interface 2, the N face, (000-1), of GaN against Al₀.₅Ga₀.₅N (at Al243, which was bonded to four N)", "note": "In HSE06's charge +4, +3 and +2 a neighbouring N has moved into the vacant site and left its own, which makes another defect. So a level between such a charge and another joins two different defects. In HSE06 these atoms have left their sites in the clean stack, by up to 3.0 Å: in charge +2, N231. The energies and levels of such a charge include that rearrangement. A cell of twice the area moves HSE06's energy of charge +4 by +0.19 eV and +3 by +0.19 eV, so the values aren't converged to better than that.", "HSE06": 7.65, "HISS": 7.27, "r²SCAN": 9.57}, {"member": "3.5 Å into the Al₀.₅Ga₀.₅N from interface 2, the N face, (000-1), of GaN against Al₀.₅Ga₀.₅N (at Al279, which was bonded to four N)", "note": "In HSE06's charge +4, +3 and +2 a neighbouring N has moved into the vacant site and left its own, which makes another defect. So a level between such a charge and another joins two different defects. A cell of twice the area moves HSE06's energy of charge +4 by +0.16 eV and +3 by +0.17 eV, so the values aren't converged to better than that.", "HSE06": 7.59, "HISS": 7.22, "r²SCAN": 9.51}, {"member": "1.0 Å into the Al₀.₅Ga₀.₅N from interface 2, the N face, (000-1), of GaN against Al₀.₅Ga₀.₅N (at Al307, which was bonded to four N)", "note": "In HSE06's charge +4, +3 and +2 a neighbouring N has moved into the vacant site and left its own, which makes another defect. So a level between such a charge and another joins two different defects. A cell of twice the area moves HSE06's energy of charge +4 by +0.17 eV and +3 by +0.18 eV, so the values aren't converged to better than that.", "HSE06": 7.42, "HISS": 7.06, "r²SCAN": 9.34}], "agreement": {"margin": 0.05, "all methods": {"on_each_member's_sign": {"agree": 3, "disagree": 0}, "on_each_pair's_order": {"agree": 2, "disagree": 0, "too_close_to_tell": 1}}, "HISS against HSE06": {"on_each_member's_sign": {"agree": 3, "disagree": 0}, "on_each_pair's_order": {"agree": 2, "disagree": 0, "too_close_to_tell": 1}, "mean_difference": -0.37, "mean_absolute_difference_as_percent_of_the_mean_size": 4.9, "mean_absolute_difference_in_changes_between_members_as_percent_of_their_mean_size": 8.7}, "r²SCAN against HSE06": {"on_each_member's_sign": {"agree": 3, "disagree": 0}, "on_each_pair's_order": {"agree": 3, "disagree": 0}, "mean_difference": 1.92, "mean_absolute_difference_as_percent_of_the_mean_size": 25.4, "mean_absolute_difference_in_changes_between_members_as_percent_of_their_mean_size": 0.0}}}, {"quantity": "the formation energy of charge +2, in eV, with atoms exchanged with their elements and the Fermi level at the valence edge of GaN", "methods_and_checks": ["Plane-wave PAW DFT, with waves that fade out about a cutoff of 510 eV and end at 561, the one k-point (¼, ¼, ¼) and 0.01 eV of Gaussian smearing. The meta-GGA r²SCAN and the screened hybrid HSE06 each relaxed all the atoms, at a fixed lattice. Each cell is a periodic stack of 200 to 350 atoms or so, and a charge's images are corrected for in a model of layered dielectrics. Each charge has the lowest form that a search found near that site with the charge kept at the defect. Where a level lies outside the stack's gap, one of its charges is only metastable, and may lie several eV over a form that gives its carrier to the bands. A layer's band edges are calculated apart, in the same functional on a k-mesh, and lined up by the potential at its inner atoms. They are the bulk material's, and lack a thin layer's confinement, though a monolayer's are those of the lone sheet. A crystal's have r²SCAN's shift from spin–orbit coupling, which nothing else has, and a glass's lie in the tails of its bands. Against 10 measured levels of dangling bonds at Si and SiC under SiO₂, HSE06 was 0.58 eV off on average (28% of the gap). That failed our check, as it did no better between like cases than predicting no change. On Si its +1/0 levels were on average 0.31 eV too low (28%), and its 0/−1 levels 0.13 eV too high (12%). On SiC those of a C adatom over a second-layer C, which may not be the measured centre, were 2.01 eV too high (62%). Against 46 measured levels of main-group defects in bulk crystals, placed in the middle of such stacks' channels, HSE06 gave a value for 43, and was 0.13 eV off on average (7% of the gap). That missed our marks, but beat predicting no change between like cases. Against 24 measured levels of transition metals placed likewise, HSE06 was 0.18 eV off on average (13% of the gap). That passed our check. Against 7 measured valence offsets of heterojunctions, HSE06 was 0.12 eV off on average (23% of their size). That missed our marks, but beat predicting no change between like cases. HSE06's isotropic hyperfine couplings were a median of 22% from 9 measured ones. That missed our marks, but beat predicting no change between like cases."], "members": [{"member": "6.0 Å into the Al₀.₅Ga₀.₅N from interface 2, the N face, (000-1), of GaN against Al₀.₅Ga₀.₅N (at Al243, which was bonded to four N)", "note": "In HSE06's charge +4, +3 and +2 a neighbouring N has moved into the vacant site and left its own, which makes another defect. So a level between such a charge and another joins two different defects. In HSE06 these atoms have left their sites in the clean stack, by up to 3.0 Å: in charge +2, N231. The energies and levels of such a charge include that rearrangement. A cell of twice the area moves HSE06's energy of charge +4 by +0.19 eV and +3 by +0.19 eV, so the values aren't converged to better than that.", "HSE06": 8.54, "HISS": 8.48, "r²SCAN": 9.86}, {"member": "3.5 Å into the Al₀.₅Ga₀.₅N from interface 2, the N face, (000-1), of GaN against Al₀.₅Ga₀.₅N (at Al279, which was bonded to four N)", "note": "In HSE06's charge +4, +3 and +2 a neighbouring N has moved into the vacant site and left its own, which makes another defect. So a level between such a charge and another joins two different defects. A cell of twice the area moves HSE06's energy of charge +4 by +0.16 eV and +3 by +0.17 eV, so the values aren't converged to better than that.", "HSE06": 8.52, "HISS": 8.46, "r²SCAN": 9.83}, {"member": "1.0 Å into the Al₀.₅Ga₀.₅N from interface 2, the N face, (000-1), of GaN against Al₀.₅Ga₀.₅N (at Al307, which was bonded to four N)", "note": "In HSE06's charge +4, +3 and +2 a neighbouring N has moved into the vacant site and left its own, which makes another defect. So a level between such a charge and another joins two different defects. A cell of twice the area moves HSE06's energy of charge +4 by +0.17 eV and +3 by +0.18 eV, so the values aren't converged to better than that.", "HSE06": 8.41, "HISS": 8.35, "r²SCAN": 9.72}], "agreement": {"margin": 0.05, "all methods": {"on_each_member's_sign": {"agree": 3, "disagree": 0}, "on_each_pair's_order": {"agree": 2, "disagree": 0, "too_close_to_tell": 1}}, "HISS against HSE06": {"on_each_member's_sign": {"agree": 3, "disagree": 0}, "on_each_pair's_order": {"agree": 2, "disagree": 0, "too_close_to_tell": 1}, "mean_difference": -0.06, "mean_absolute_difference_as_percent_of_the_mean_size": 0.7, "mean_absolute_difference_in_changes_between_members_as_percent_of_their_mean_size": 0.0}, "r²SCAN against HSE06": {"on_each_member's_sign": {"agree": 3, "disagree": 0}, "on_each_pair's_order": {"agree": 2, "disagree": 0, "too_close_to_tell": 1}, "mean_difference": 1.31, "mean_absolute_difference_as_percent_of_the_mean_size": 15.5, "mean_absolute_difference_in_changes_between_members_as_percent_of_their_mean_size": 7.7}}}, {"quantity": "the formation energy of charge +1, in eV, with atoms exchanged with their elements and the Fermi level at the valence edge of GaN", "methods_and_checks": ["Plane-wave PAW DFT, with waves that fade out about a cutoff of 510 eV and end at 561, the one k-point (¼, ¼, ¼) and 0.01 eV of Gaussian smearing. The meta-GGA r²SCAN and the screened hybrid HSE06 each relaxed all the atoms, at a fixed lattice. Each cell is a periodic stack of 200 to 350 atoms or so, and a charge's images are corrected for in a model of layered dielectrics. Each charge has the lowest form that a search found near that site with the charge kept at the defect. Where a level lies outside the stack's gap, one of its charges is only metastable, and may lie several eV over a form that gives its carrier to the bands. A layer's band edges are calculated apart, in the same functional on a k-mesh, and lined up by the potential at its inner atoms. They are the bulk material's, and lack a thin layer's confinement, though a monolayer's are those of the lone sheet. A crystal's have r²SCAN's shift from spin–orbit coupling, which nothing else has, and a glass's lie in the tails of its bands. Against 10 measured levels of dangling bonds at Si and SiC under SiO₂, HSE06 was 0.58 eV off on average (28% of the gap). That failed our check, as it did no better between like cases than predicting no change. On Si its +1/0 levels were on average 0.31 eV too low (28%), and its 0/−1 levels 0.13 eV too high (12%). On SiC those of a C adatom over a second-layer C, which may not be the measured centre, were 2.01 eV too high (62%). Against 46 measured levels of main-group defects in bulk crystals, placed in the middle of such stacks' channels, HSE06 gave a value for 43, and was 0.13 eV off on average (7% of the gap). That missed our marks, but beat predicting no change between like cases. Against 24 measured levels of transition metals placed likewise, HSE06 was 0.18 eV off on average (13% of the gap). That passed our check. Against 7 measured valence offsets of heterojunctions, HSE06 was 0.12 eV off on average (23% of their size). That missed our marks, but beat predicting no change between like cases. HSE06's isotropic hyperfine couplings were a median of 22% from 9 measured ones. That missed our marks, but beat predicting no change between like cases."], "members": [{"member": "6.0 Å into the Al₀.₅Ga₀.₅N from interface 2, the N face, (000-1), of GaN against Al₀.₅Ga₀.₅N (at Al243, which was bonded to four N)", "note": "In HSE06's charge +4, +3 and +2 a neighbouring N has moved into the vacant site and left its own, which makes another defect. So a level between such a charge and another joins two different defects. In HSE06 these atoms have left their sites in the clean stack, by up to 3.0 Å: in charge +2, N231. The energies and levels of such a charge include that rearrangement. A cell of twice the area moves HSE06's energy of charge +4 by +0.19 eV and +3 by +0.19 eV, so the values aren't converged to better than that.", "HSE06": 9.18, "HISS": 8.82, "r²SCAN": 9.51}, {"member": "3.5 Å into the Al₀.₅Ga₀.₅N from interface 2, the N face, (000-1), of GaN against Al₀.₅Ga₀.₅N (at Al279, which was bonded to four N)", "note": "In HSE06's charge +4, +3 and +2 a neighbouring N has moved into the vacant site and left its own, which makes another defect. So a level between such a charge and another joins two different defects. A cell of twice the area moves HSE06's energy of charge +4 by +0.16 eV and +3 by +0.17 eV, so the values aren't converged to better than that.", "HSE06": 9.13, "HISS": 8.77, "r²SCAN": 9.47}, {"member": "1.0 Å into the Al₀.₅Ga₀.₅N from interface 2, the N face, (000-1), of GaN against Al₀.₅Ga₀.₅N (at Al307, which was bonded to four N)", "note": "In HSE06's charge +4, +3 and +2 a neighbouring N has moved into the vacant site and left its own, which makes another defect. So a level between such a charge and another joins two different defects. A cell of twice the area moves HSE06's energy of charge +4 by +0.17 eV and +3 by +0.18 eV, so the values aren't converged to better than that.", "HSE06": 9.08, "HISS": 8.72, "r²SCAN": 9.42}], "agreement": {"margin": 0.05, "all methods": {"on_each_member's_sign": {"agree": 3, "disagree": 0}, "on_each_pair's_order": {"agree": 1, "disagree": 0, "too_close_to_tell": 2}}, "HISS against HSE06": {"on_each_member's_sign": {"agree": 3, "disagree": 0}, "on_each_pair's_order": {"agree": 1, "disagree": 0, "too_close_to_tell": 2}, "mean_difference": -0.36, "mean_absolute_difference_as_percent_of_the_mean_size": 3.9, "mean_absolute_difference_in_changes_between_members_as_percent_of_their_mean_size": 0.0}, "r²SCAN against HSE06": {"on_each_member's_sign": {"agree": 3, "disagree": 0}, "on_each_pair's_order": {"agree": 1, "disagree": 0, "too_close_to_tell": 2}, "mean_difference": 0.337, "mean_absolute_difference_as_percent_of_the_mean_size": 3.7, "mean_absolute_difference_in_changes_between_members_as_percent_of_their_mean_size": 10.0}}}, {"quantity": "the formation energy of charge 0, in eV, with atoms exchanged with their elements", "methods_and_checks": ["Plane-wave PAW DFT, with waves that fade out about a cutoff of 510 eV and end at 561, the one k-point (¼, ¼, ¼) and 0.01 eV of Gaussian smearing. The meta-GGA r²SCAN and the screened hybrid HSE06 each relaxed all the atoms, at a fixed lattice. Each cell is a periodic stack of 200 to 350 atoms or so, and a charge's images are corrected for in a model of layered dielectrics. Each charge has the lowest form that a search found near that site with the charge kept at the defect. Where a level lies outside the stack's gap, one of its charges is only metastable, and may lie several eV over a form that gives its carrier to the bands. A layer's band edges are calculated apart, in the same functional on a k-mesh, and lined up by the potential at its inner atoms. They are the bulk material's, and lack a thin layer's confinement, though a monolayer's are those of the lone sheet. A crystal's have r²SCAN's shift from spin–orbit coupling, which nothing else has, and a glass's lie in the tails of its bands. Against 10 measured levels of dangling bonds at Si and SiC under SiO₂, HSE06 was 0.58 eV off on average (28% of the gap). That failed our check, as it did no better between like cases than predicting no change. On Si its +1/0 levels were on average 0.31 eV too low (28%), and its 0/−1 levels 0.13 eV too high (12%). On SiC those of a C adatom over a second-layer C, which may not be the measured centre, were 2.01 eV too high (62%). Against 46 measured levels of main-group defects in bulk crystals, placed in the middle of such stacks' channels, HSE06 gave a value for 43, and was 0.13 eV off on average (7% of the gap). That missed our marks, but beat predicting no change between like cases. Against 24 measured levels of transition metals placed likewise, HSE06 was 0.18 eV off on average (13% of the gap). That passed our check. Against 7 measured valence offsets of heterojunctions, HSE06 was 0.12 eV off on average (23% of their size). That missed our marks, but beat predicting no change between like cases. HSE06's isotropic hyperfine couplings were a median of 22% from 9 measured ones. That missed our marks, but beat predicting no change between like cases."], "members": [{"member": "6.0 Å into the Al₀.₅Ga₀.₅N from interface 2, the N face, (000-1), of GaN against Al₀.₅Ga₀.₅N (at Al243, which was bonded to four N)", "note": "In HSE06's charge +4, +3 and +2 a neighbouring N has moved into the vacant site and left its own, which makes another defect. So a level between such a charge and another joins two different defects. In HSE06 these atoms have left their sites in the clean stack, by up to 3.0 Å: in charge +2, N231. The energies and levels of such a charge include that rearrangement. A cell of twice the area moves HSE06's energy of charge +4 by +0.19 eV and +3 by +0.19 eV, so the values aren't converged to better than that.", "HSE06": 9.68, "HISS": 10.04, "r²SCAN": 9.34}, {"member": "3.5 Å into the Al₀.₅Ga₀.₅N from interface 2, the N face, (000-1), of GaN against Al₀.₅Ga₀.₅N (at Al279, which was bonded to four N)", "note": "In HSE06's charge +4, +3 and +2 a neighbouring N has moved into the vacant site and left its own, which makes another defect. So a level between such a charge and another joins two different defects. A cell of twice the area moves HSE06's energy of charge +4 by +0.16 eV and +3 by +0.17 eV, so the values aren't converged to better than that.", "HSE06": 9.69, "HISS": 10.04, "r²SCAN": 9.35}, {"member": "1.0 Å into the Al₀.₅Ga₀.₅N from interface 2, the N face, (000-1), of GaN against Al₀.₅Ga₀.₅N (at Al307, which was bonded to four N)", "note": "In HSE06's charge +4, +3 and +2 a neighbouring N has moved into the vacant site and left its own, which makes another defect. So a level between such a charge and another joins two different defects. A cell of twice the area moves HSE06's energy of charge +4 by +0.17 eV and +3 by +0.18 eV, so the values aren't converged to better than that.", "HSE06": 9.71, "HISS": 10.07, "r²SCAN": 9.38}], "agreement": {"margin": 0.05, "all methods": {"on_each_member's_sign": {"agree": 3, "disagree": 0}, "on_each_pair's_order": {"agree": 0, "disagree": 0, "too_close_to_tell": 3}}, "HISS against HSE06": {"on_each_member's_sign": {"agree": 3, "disagree": 0}, "on_each_pair's_order": {"agree": 0, "disagree": 0, "too_close_to_tell": 3}, "mean_difference": 0.357, "mean_absolute_difference_as_percent_of_the_mean_size": 3.7, "mean_absolute_difference_in_changes_between_members_as_percent_of_their_mean_size": null}, "r²SCAN against HSE06": {"on_each_member's_sign": {"agree": 3, "disagree": 0}, "on_each_pair's_order": {"agree": 0, "disagree": 0, "too_close_to_tell": 3}, "mean_difference": -0.337, "mean_absolute_difference_as_percent_of_the_mean_size": 3.5, "mean_absolute_difference_in_changes_between_members_as_percent_of_their_mean_size": null}}}, {"quantity": "the formation energy of charge −1, in eV, with atoms exchanged with their elements and the Fermi level at the valence edge of GaN", "methods_and_checks": ["Plane-wave PAW DFT, with waves that fade out about a cutoff of 510 eV and end at 561, the one k-point (¼, ¼, ¼) and 0.01 eV of Gaussian smearing. The meta-GGA r²SCAN and the screened hybrid HSE06 each relaxed all the atoms, at a fixed lattice. Each cell is a periodic stack of 200 to 350 atoms or so, and a charge's images are corrected for in a model of layered dielectrics. Each charge has the lowest form that a search found near that site with the charge kept at the defect. Where a level lies outside the stack's gap, one of its charges is only metastable, and may lie several eV over a form that gives its carrier to the bands. A layer's band edges are calculated apart, in the same functional on a k-mesh, and lined up by the potential at its inner atoms. They are the bulk material's, and lack a thin layer's confinement, though a monolayer's are those of the lone sheet. A crystal's have r²SCAN's shift from spin–orbit coupling, which nothing else has, and a glass's lie in the tails of its bands. Against 10 measured levels of dangling bonds at Si and SiC under SiO₂, HSE06 was 0.58 eV off on average (28% of the gap). That failed our check, as it did no better between like cases than predicting no change. On Si its +1/0 levels were on average 0.31 eV too low (28%), and its 0/−1 levels 0.13 eV too high (12%). On SiC those of a C adatom over a second-layer C, which may not be the measured centre, were 2.01 eV too high (62%). Against 46 measured levels of main-group defects in bulk crystals, placed in the middle of such stacks' channels, HSE06 gave a value for 43, and was 0.13 eV off on average (7% of the gap). That missed our marks, but beat predicting no change between like cases. Against 24 measured levels of transition metals placed likewise, HSE06 was 0.18 eV off on average (13% of the gap). That passed our check. Against 7 measured valence offsets of heterojunctions, HSE06 was 0.12 eV off on average (23% of their size). That missed our marks, but beat predicting no change between like cases. HSE06's isotropic hyperfine couplings were a median of 22% from 9 measured ones. That missed our marks, but beat predicting no change between like cases."], "members": [{"member": "6.0 Å into the Al₀.₅Ga₀.₅N from interface 2, the N face, (000-1), of GaN against Al₀.₅Ga₀.₅N (at Al243, which was bonded to four N)", "note": "In HSE06's charge +4, +3 and +2 a neighbouring N has moved into the vacant site and left its own, which makes another defect. So a level between such a charge and another joins two different defects. In HSE06 these atoms have left their sites in the clean stack, by up to 3.0 Å: in charge +2, N231. The energies and levels of such a charge include that rearrangement. A cell of twice the area moves HSE06's energy of charge +4 by +0.19 eV and +3 by +0.19 eV, so the values aren't converged to better than that.", "HSE06": 10.88, "HISS": 11.51, "r²SCAN": 10.08}, {"member": "3.5 Å into the Al₀.₅Ga₀.₅N from interface 2, the N face, (000-1), of GaN against Al₀.₅Ga₀.₅N (at Al279, which was bonded to four N)", "note": "In HSE06's charge +4, +3 and +2 a neighbouring N has moved into the vacant site and left its own, which makes another defect. So a level between such a charge and another joins two different defects. A cell of twice the area moves HSE06's energy of charge +4 by +0.16 eV and +3 by +0.17 eV, so the values aren't converged to better than that.", "HSE06": 10.94, "HISS": 11.55, "r²SCAN": 10.14}, {"member": "1.0 Å into the Al₀.₅Ga₀.₅N from interface 2, the N face, (000-1), of GaN against Al₀.₅Ga₀.₅N (at Al307, which was bonded to four N)", "note": "In HSE06's charge +4, +3 and +2 a neighbouring N has moved into the vacant site and left its own, which makes another defect. So a level between such a charge and another joins two different defects. A cell of twice the area moves HSE06's energy of charge +4 by +0.17 eV and +3 by +0.18 eV, so the values aren't converged to better than that.", "HSE06": 11.01, "HISS": 11.61, "r²SCAN": 10.22}], "agreement": {"margin": 0.05, "all methods": {"on_each_member's_sign": {"agree": 3, "disagree": 0}, "on_each_pair's_order": {"agree": 2, "disagree": 0, "too_close_to_tell": 1}}, "HISS against HSE06": {"on_each_member's_sign": {"agree": 3, "disagree": 0}, "on_each_pair's_order": {"agree": 2, "disagree": 0, "too_close_to_tell": 1}, "mean_difference": 0.613, "mean_absolute_difference_as_percent_of_the_mean_size": 5.6, "mean_absolute_difference_in_changes_between_members_as_percent_of_their_mean_size": 23.1}, "r²SCAN against HSE06": {"on_each_member's_sign": {"agree": 3, "disagree": 0}, "on_each_pair's_order": {"agree": 3, "disagree": 0}, "mean_difference": -0.797, "mean_absolute_difference_as_percent_of_the_mean_size": 7.3, "mean_absolute_difference_in_changes_between_members_as_percent_of_their_mean_size": 7.7}}}, {"quantity": "the formation energy of charge −2, in eV, with atoms exchanged with their elements and the Fermi level at the valence edge of GaN", "methods_and_checks": ["Plane-wave PAW DFT, with waves that fade out about a cutoff of 510 eV and end at 561, the one k-point (¼, ¼, ¼) and 0.01 eV of Gaussian smearing. The meta-GGA r²SCAN and the screened hybrid HSE06 each relaxed all the atoms, at a fixed lattice. Each cell is a periodic stack of 200 to 350 atoms or so, and a charge's images are corrected for in a model of layered dielectrics. Each charge has the lowest form that a search found near that site with the charge kept at the defect. Where a level lies outside the stack's gap, one of its charges is only metastable, and may lie several eV over a form that gives its carrier to the bands. A layer's band edges are calculated apart, in the same functional on a k-mesh, and lined up by the potential at its inner atoms. They are the bulk material's, and lack a thin layer's confinement, though a monolayer's are those of the lone sheet. A crystal's have r²SCAN's shift from spin–orbit coupling, which nothing else has, and a glass's lie in the tails of its bands. Against 10 measured levels of dangling bonds at Si and SiC under SiO₂, HSE06 was 0.58 eV off on average (28% of the gap). That failed our check, as it did no better between like cases than predicting no change. On Si its +1/0 levels were on average 0.31 eV too low (28%), and its 0/−1 levels 0.13 eV too high (12%). On SiC those of a C adatom over a second-layer C, which may not be the measured centre, were 2.01 eV too high (62%). Against 46 measured levels of main-group defects in bulk crystals, placed in the middle of such stacks' channels, HSE06 gave a value for 43, and was 0.13 eV off on average (7% of the gap). That missed our marks, but beat predicting no change between like cases. Against 24 measured levels of transition metals placed likewise, HSE06 was 0.18 eV off on average (13% of the gap). That passed our check. Against 7 measured valence offsets of heterojunctions, HSE06 was 0.12 eV off on average (23% of their size). That missed our marks, but beat predicting no change between like cases. HSE06's isotropic hyperfine couplings were a median of 22% from 9 measured ones. That missed our marks, but beat predicting no change between like cases."], "members": [{"member": "6.0 Å into the Al₀.₅Ga₀.₅N from interface 2, the N face, (000-1), of GaN against Al₀.₅Ga₀.₅N (at Al243, which was bonded to four N)", "note": "In HSE06's charge +4, +3 and +2 a neighbouring N has moved into the vacant site and left its own, which makes another defect. So a level between such a charge and another joins two different defects. In HSE06 these atoms have left their sites in the clean stack, by up to 3.0 Å: in charge +2, N231. The energies and levels of such a charge include that rearrangement. A cell of twice the area moves HSE06's energy of charge +4 by +0.19 eV and +3 by +0.19 eV, so the values aren't converged to better than that.", "HSE06": 12.51, "HISS": 13.54, "r²SCAN": 11.27}, {"member": "3.5 Å into the Al₀.₅Ga₀.₅N from interface 2, the N face, (000-1), of GaN against Al₀.₅Ga₀.₅N (at Al279, which was bonded to four N)", "note": "In HSE06's charge +4, +3 and +2 a neighbouring N has moved into the vacant site and left its own, which makes another defect. So a level between such a charge and another joins two different defects. A cell of twice the area moves HSE06's energy of charge +4 by +0.16 eV and +3 by +0.17 eV, so the values aren't converged to better than that.", "HSE06": 12.63, "HISS": 13.7, "r²SCAN": 11.36}, {"member": "1.0 Å into the Al₀.₅Ga₀.₅N from interface 2, the N face, (000-1), of GaN against Al₀.₅Ga₀.₅N (at Al307, which was bonded to four N)", "note": "In HSE06's charge +4, +3 and +2 a neighbouring N has moved into the vacant site and left its own, which makes another defect. So a level between such a charge and another joins two different defects. A cell of twice the area moves HSE06's energy of charge +4 by +0.17 eV and +3 by +0.18 eV, so the values aren't converged to better than that.", "HSE06": 12.74, "HISS": 13.76, "r²SCAN": 11.5}], "agreement": {"margin": 0.05, "all methods": {"on_each_member's_sign": {"agree": 3, "disagree": 0}, "on_each_pair's_order": {"agree": 3, "disagree": 0}}, "HISS against HSE06": {"on_each_member's_sign": {"agree": 3, "disagree": 0}, "on_each_pair's_order": {"agree": 3, "disagree": 0}, "mean_difference": 1.04, "mean_absolute_difference_as_percent_of_the_mean_size": 8.2, "mean_absolute_difference_in_changes_between_members_as_percent_of_their_mean_size": 21.7}, "r²SCAN against HSE06": {"on_each_member's_sign": {"agree": 3, "disagree": 0}, "on_each_pair's_order": {"agree": 3, "disagree": 0}, "mean_difference": -1.25, "mean_absolute_difference_as_percent_of_the_mean_size": 9.9, "mean_absolute_difference_in_changes_between_members_as_percent_of_their_mean_size": 13.0}}}, {"quantity": "the formation energy of charge −3, in eV, with atoms exchanged with their elements and the Fermi level at the valence edge of GaN", "methods_and_checks": ["Plane-wave PAW DFT, with waves that fade out about a cutoff of 510 eV and end at 561, the one k-point (¼, ¼, ¼) and 0.01 eV of Gaussian smearing. The meta-GGA r²SCAN and the screened hybrid HSE06 each relaxed all the atoms, at a fixed lattice. Each cell is a periodic stack of 200 to 350 atoms or so, and a charge's images are corrected for in a model of layered dielectrics. Each charge has the lowest form that a search found near that site with the charge kept at the defect. Where a level lies outside the stack's gap, one of its charges is only metastable, and may lie several eV over a form that gives its carrier to the bands. A layer's band edges are calculated apart, in the same functional on a k-mesh, and lined up by the potential at its inner atoms. They are the bulk material's, and lack a thin layer's confinement, though a monolayer's are those of the lone sheet. A crystal's have r²SCAN's shift from spin–orbit coupling, which nothing else has, and a glass's lie in the tails of its bands. Against 10 measured levels of dangling bonds at Si and SiC under SiO₂, HSE06 was 0.58 eV off on average (28% of the gap). That failed our check, as it did no better between like cases than predicting no change. On Si its +1/0 levels were on average 0.31 eV too low (28%), and its 0/−1 levels 0.13 eV too high (12%). On SiC those of a C adatom over a second-layer C, which may not be the measured centre, were 2.01 eV too high (62%). Against 46 measured levels of main-group defects in bulk crystals, placed in the middle of such stacks' channels, HSE06 gave a value for 43, and was 0.13 eV off on average (7% of the gap). That missed our marks, but beat predicting no change between like cases. Against 24 measured levels of transition metals placed likewise, HSE06 was 0.18 eV off on average (13% of the gap). That passed our check. Against 7 measured valence offsets of heterojunctions, HSE06 was 0.12 eV off on average (23% of their size). That missed our marks, but beat predicting no change between like cases. HSE06's isotropic hyperfine couplings were a median of 22% from 9 measured ones. That missed our marks, but beat predicting no change between like cases."], "members": [{"member": "6.0 Å into the Al₀.₅Ga₀.₅N from interface 2, the N face, (000-1), of GaN against Al₀.₅Ga₀.₅N (at Al243, which was bonded to four N)", "note": "In HSE06's charge +4, +3 and +2 a neighbouring N has moved into the vacant site and left its own, which makes another defect. So a level between such a charge and another joins two different defects. In HSE06 these atoms have left their sites in the clean stack, by up to 3.0 Å: in charge +2, N231. The energies and levels of such a charge include that rearrangement. A cell of twice the area moves HSE06's energy of charge +4 by +0.19 eV and +3 by +0.19 eV, so the values aren't converged to better than that.", "HSE06": 14.41, "HISS": 15.91, "r²SCAN": 12.71}, {"member": "3.5 Å into the Al₀.₅Ga₀.₅N from interface 2, the N face, (000-1), of GaN against Al₀.₅Ga₀.₅N (at Al279, which was bonded to four N)", "note": "In HSE06's charge +4, +3 and +2 a neighbouring N has moved into the vacant site and left its own, which makes another defect. So a level between such a charge and another joins two different defects. A cell of twice the area moves HSE06's energy of charge +4 by +0.16 eV and +3 by +0.17 eV, so the values aren't converged to better than that.", "HSE06": 14.7, "HISS": 16.19, "r²SCAN": 12.96}, {"member": "1.0 Å into the Al₀.₅Ga₀.₅N from interface 2, the N face, (000-1), of GaN against Al₀.₅Ga₀.₅N (at Al307, which was bonded to four N)", "note": "In HSE06's charge +4, +3 and +2 a neighbouring N has moved into the vacant site and left its own, which makes another defect. So a level between such a charge and another joins two different defects. A cell of twice the area moves HSE06's energy of charge +4 by +0.17 eV and +3 by +0.18 eV, so the values aren't converged to better than that.", "HSE06": 14.83, "HISS": 16.31, "r²SCAN": 13.1}], "agreement": {"margin": 0.05, "all methods": {"on_each_member's_sign": {"agree": 3, "disagree": 0}, "on_each_pair's_order": {"agree": 3, "disagree": 0}}, "HISS against HSE06": {"on_each_member's_sign": {"agree": 3, "disagree": 0}, "on_each_pair's_order": {"agree": 3, "disagree": 0}, "mean_difference": 1.49, "mean_absolute_difference_as_percent_of_the_mean_size": 10.2, "mean_absolute_difference_in_changes_between_members_as_percent_of_their_mean_size": 4.8}, "r²SCAN against HSE06": {"on_each_member's_sign": {"agree": 3, "disagree": 0}, "on_each_pair's_order": {"agree": 3, "disagree": 0}, "mean_difference": -1.72, "mean_absolute_difference_as_percent_of_the_mean_size": 11.8, "mean_absolute_difference_in_changes_between_members_as_percent_of_their_mean_size": 9.5}}}]}